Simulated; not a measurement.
{"formula": "LiYb2OsO6", "space_group": "P2_1/c", "property": "band gap", "method": {"name": "HSE06, without phonons or spin–orbit coupling", "program": "dft", "known_error": "In our one test on a magnet of a 4d or 5d metal HSE06's gap was about 2 eV wider than the measured one, and in 44 magnetic insulators of 3d metals it missed by 0.7 eV on average."}, "notes": ["Spin–orbit coupling, which is left out, splits a partly filled f shell, and may change this gap markedly.", "Coordinates of k are in the reciprocal axes of the conventional cell.", "The remaining notes are on the crystal's structure and ground state.", "r²SCAN binds trivalent Yb too weakly, by about 0.6 eV for each Yb atom beyond its usual error, and divalent YbCl₂ by 0.4, in our tests against measurement. It also puts Yb's filled 4f levels too high, which narrows the gap of a compound of divalent Yb or closes it.", "The magnetic orders were compared without spin–orbit coupling, which is strong on Os, and can change which is lowest.", "r²SCAN can choose the wrong magnetic order, or give one to a crystal that really has none."], "caution": "Some of these results are doubtful; see the notes after them.", "structure": {"cell": {"a": 5.238, "b": 5.626, "c": 9.104, "beta": 124.18}, "sites": [["Li", "2a", 0, 0, 0], ["Yb", "4e", 0.2252, 0.079, 0.7503], ["Os", "2d", 0.5, 0, 0.5], ["O", "4e", 0.1389, 0.183, 0.4425], ["O", "4e", 0.2594, 0.7058, 0.4336], ["O", "4e", 0.3809, 0.0455, 0.2574]], "relaxed_in": "r²SCAN", "starting_structure": "a guess, made by putting other elements into another crystal's structure, and relaxing or resizing it with learned potentials"}, "values": {"band_gap_eV": 2.46, "gap_type": "indirect", "valence_top_at": "zone-boundary point k = (0.5, 0.5, 0)", "conduction_bottom_at": "zone-boundary point k = (0.5, 0, 0)", "least_direct_gap_eV": 2.61, "least_direct_gap_at": "zone-boundary point k = (0, 0, 0.5)", "band_gap_with_spin_orbit_eV": null}, "ground_state": {"method": "r²SCAN", "program": "dft", "energy_above_hull_meV_per_atom": 0, "band_gap_eV": 0.15, "band_gap_with_spin_orbit_eV": 0.15, "magnetic_order": "antiferromagnetic", "kind_of_order_is_decided_in_this_method": false}, "notes_on_the_results": {"notes": ["HSE06 can hold up moments and open a false gap in a compound of a 4d or 5d metal that is really a metal, as many ruthenates and molybdates are.", "HSE06 with spin–orbit coupling isn't set up here for magnets. The change that the coupling makes in r²SCAN would leave a gap of 2.46 eV, but what it does to this partly filled shell there needn't hold in HSE06.", "The remaining notes are on the crystal's structure and ground state.", "The magnetic order is undecided, since the lowest states are too close to rank with confidence."]}, "run_times": {"this_property": ["HSE06 single point with band energies (20 atoms, 36 k-points, bands at 9 k-points, spin-polarised): 28 min on 16 vCPUs (Intel Xeon)."]}}